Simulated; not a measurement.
{"material": "amorphous SiO₂/largely crystalline HfO₂ with an oxide layer of 75% Ga and 25% Ge", "family": "dipole layers between amorphous silica and largely crystalline hafnia", "design": {"dopant": "Ge", "codopant": "Ga", "share": 75}, "added_cations_1e14_per_cm2": {"Ga": 5.44, "Ge": 1.81}, "method": "Learned potentials made this structure. NEP89 quenched the two films, and PET-MAD relaxed them, and then, with every mass set to 25 u, melted the middle of the stack at 5000 K, held it at 3200 K for 4.5 ps, cooled it to 1400 K in 9 ps and then to 100 K, and relaxed it. r²SCAN at 500 eV (PAW, Γ point, dipole correction) then relaxed it for up to 12 steps, towards 0.12 eV/Å. Atoms tagged 0 stayed where the potentials put them, and those tagged 2 moved as one body. The undoped stacks' and crystalline oxides' values were calculated beforehand in the DFT code, with the same PAW files. A threshold shift is the vacuum step of a blank, which is the same stack with a layer of HfO₂, less this stack's.", "check_against_measurements": "This method missed its check: for six elements, differences between mean shifts were 0.32 V off, where 0.25 was allowed and predicting no change gives 0.44. That supports a large change's direction, and not its size. The other quantities are unchecked. No measured shift was compared for Ga. No measured shift was compared for Ge.", "limits": "There is no silicon channel, gate metal or fixed charge, and the layer was put at the interface by hand. The potentials have no explicit long-range electrostatics. PET-MAD's energies favour large dipoles more than r²SCAN's do, so it probably exaggerates differences between layers. The slab's free faces can set its gap. The melt's height is fixed by an assumed volume for each oxide, which the added thickness mostly repeats.", "note": "This is one small glass. Its step scatters from glass to glass by 0.6 to 1.2 V, depending on the layer, so only the mean of many is a prediction. A state's shares are as the DFT code divides it among the atoms, and another division would give other shares.", "zero_of_the_shifts": "The blank only adds HfO₂ to HfO₂, which should shift nothing, yet its vacuum step lies 0.26 ± 0.05 V from that of the stack with no layer, for an unknown cause. So the zero of these shifts is unsure by about that much, and those from the blank were mostly more negative than the measured ones.", "threshold_shift_of_all_cells_V": {"mean": 0.175, "standard_error": 0.072, "cells": 128, "mean_from_the_stack_with_no_layer": 0.44}, "r2SCAN": {"vacuum_step_hafnia_less_silica_eV": -1.473, "slab_gap_eV": 4.054, "highest_filled_state_shares": {"O": 0.94, "Si": 0.01, "Hf": 0.0, "Ge": 0.0, "Ga": 0.05}, "lowest_empty_state_shares": {"O": 0.53, "Si": 0.01, "Hf": 0.19, "Ge": 0.06, "Ga": 0.2}, "threshold_shift_V": 0.134, "largest_force_left_eV_per_angstrom": 0.047, "dopants": {"Ga": {"effective_coordination_number": 3.78, "oxygen_bond_angstrom": 1.854, "share_of_its_oxygens_on_Si": 0.3, "share_of_its_oxygens_on_Hf": 0.55}, "Ge": {"effective_coordination_number": 3.89, "oxygen_bond_angstrom": 1.746, "share_of_its_oxygens_on_Si": 0.25, "share_of_its_oxygens_on_Hf": 0.5}}, "Si_O_Si_bridges": 44, "oxygens_on_one_Si": 8, "O_O_bonds": 0}, "structure_from_the_learned_potentials": {"cell_angstrom": [10.5, 10.5, 29.0], "elements": "O Si O O O O Si O O O Si O O O Si O O Si O Si O Si O O O Si O Si Si O Si Si O O O O Si O O O O O Si O O O O O Si Si Si Si O O O O O O O O Si O O Si Si Si O O Si O Si O Hf O O O Hf Hf Hf O O O Hf Hf O O O Hf Hf O O Hf O O O O Hf O O Hf Hf Hf O O O O O O Hf O Hf O O O O O Hf O Hf Hf O Hf O Hf O O O O O O Hf O Hf O O O O O Hf Hf O O O O O O O O O O Ge Ga O Ga Ga O Ga O Ga O Ga O O Ge O", "tags": "101011110110010110111010100010111101110000100001001010100100000101101100222222211122122112121111122112221122211121212121212121212211221212111211111111111111111111111", "positions_angstrom": [[9.63, 9.517, 16.402], [9.276, 6.598, 8.925], [1.552, 10.362, 10.608], [2.996, 5.014, 5.208], [8.286, 2.556, 11.014], [8.61, 8.344, 12.005], [0.224, 4.956, 12.667], [2.807, 0.133, 13.527], [1.563, 6.036, 6.939], [8.454, 6.385, 10.324], [0.255, 0.717, 10.984], [9.256, 2.443, 7.493], [2.486, 1.594, 8.933], [8.23, 9.893, 14.05], [8.118, 1.306, 7.382], [9.597, 0.61, 9.839], [4.322, 5.068, 12.371], [5.619, 5.34, 8.479], [3.971, 0.792, 11.205], [2.954, 0.398, 9.997], [7.944, 2.266, 13.855], [3.418, 9.474, 7.462], [3.516, 2.665, 12.938], [8.483, 7.932, 8.407], [6.858, 9.486, 16.076], [4.455, 5.193, 5.911], [5.246, 6.572, 5.549], [1.819, 4.564, 6.276], [8.381, 9.115, 15.5], [4.248, 5.209, 7.569], [3.926, 1.102, 12.856], [1.052, 3.644, 10.334], [1.739, 4.546, 13.107], [0.25, 4.915, 11.032], [0.328, 7.123, 8.872], [6.496, 6.592, 12.118], [8.617, 9.9, 12.49], [2.618, 3.915, 10.707], [0.644, 3.569, 8.78], [4.739, 2.2, 7.625], [10.146, 8.079, 6.498], [4.772, 8.794, 6.886], [7.56, 7.473, 11.146], [6.522, 4.073, 7.96], [7.016, 1.912, 6.348], [3.622, 9.763, 9.065], [6.17, 6.789, 8.007], [7.584, 0.175, 11.464], [5.922, 2.996, 6.869], [5.887, 7.631, 6.634], [8.099, 1.136, 10.24], [8.675, 8.676, 6.981], [4.35, 9.865, 16.237], [8.685, 10.321, 7.03], [0.666, 2.28, 11.14], [0.257, 4.085, 6.173], [2.465, 3.141, 6.797], [9.533, 3.865, 13.001], [2.119, 8.528, 7.315], [7.323, 1.287, 8.796], [10.026, 3.853, 7.626], [3.101, 0.407, 6.729], [5.366, 3.873, 5.609], [5.783, 5.17, 11.696], [0.922, 7.451, 7.378], [8.089, 3.149, 12.513], [6.791, 4.084, 12.289], [9.201, 5.213, 8.026], [3.06, 4.044, 12.284], [5.544, 5.216, 10.084], [3.167, 1.871, 7.477], [7.318, 8.254, 6.144], [9.686, 2.433, 22.262], [8.331, 9.437, 23.723], [3.08, 5.933, 23.732], [8.33, 5.932, 23.724], [9.698, 5.932, 22.255], [7.029, 4.18, 23.362], [9.698, 9.434, 22.254], [9.463, 7.594, 18.302], [1.6, 0.578, 17.724], [6.432, 7.648, 18.14], [1.784, 7.682, 23.362], [7.035, 7.683, 23.354], [9.385, 5.915, 20.177], [8.272, 0.697, 21.772], [5.881, 2.435, 23.79], [0.089, 2.467, 18.123], [7.984, 7.714, 19.683], [3.022, 4.175, 21.781], [6.899, 2.46, 20.076], [1.776, 0.685, 23.37], [1.587, 5.888, 19.363], [4.182, 9.27, 19.733], [3.48, 2.283, 15.878], [4.114, 5.884, 20.09], [5.635, 9.596, 18.054], [0.628, 2.433, 23.792], [5.551, 4.181, 21.978], [5.545, 2.478, 18.657], [2.69, 4.126, 19.657], [4.446, 5.933, 22.26], [0.302, 4.18, 21.979], [5.89, 5.938, 23.782], [2.277, 8.016, 14.745], [9.401, 2.505, 20.088], [3.035, 7.685, 21.778], [5.55, 0.687, 21.978], [4.434, 2.434, 22.269], [1.6, 2.376, 19.77], [2.682, 0.635, 19.678], [6.879, 5.954, 19.979], [5.892, 9.432, 23.784], [6.914, 9.514, 19.708], [5.561, 7.685, 21.966], [9.538, 0.74, 18.325], [7.029, 0.686, 23.361], [6.626, 4.189, 18.171], [4.446, 9.435, 22.262], [0.028, 9.424, 18.236], [3.072, 2.436, 23.75], [2.759, 7.734, 19.5], [8.273, 4.174, 21.773], [8.127, 4.219, 19.698], [0.639, 5.937, 23.786], [1.582, 9.468, 19.876], [3.08, 9.436, 23.734], [4.158, 2.55, 20.166], [0.302, 0.687, 21.979], [3.021, 0.697, 21.783], [5.465, 5.903, 18.535], [4.158, 0.885, 18.265], [1.777, 4.18, 23.368], [8.322, 2.435, 23.741], [3.853, 7.083, 17.794], [0.313, 7.684, 21.969], [10.188, 2.405, 16.188], [8.286, 7.685, 21.768], [8.092, 0.729, 19.69], [2.316, 6.964, 16.292], [9.387, 9.431, 20.094], [0.638, 9.43, 23.785], [9.593, 4.284, 18.247], [1.607, 8.152, 17.8], [3.178, 5.23, 15.687], [4.138, 4.096, 18.059], [1.711, 3.756, 17.704], [6.404, 8.409, 10.5], [0.381, 6.177, 16.425], [10.326, 6.225, 13.583], [3.046, 3.787, 16.572], [9.041, 3.099, 15.052], [5.331, 0.883, 13.627], [5.094, 8.274, 11.746], [5.569, 9.96, 14.751], [3.326, 8.152, 11.68], [3.062, 8.82, 13.358], [10.078, 0.1, 12.329], [10.416, 5.965, 18.456], [8.546, 4.802, 15.461], [3.105, 0.655, 16.619], [6.677, 0.887, 18.067], [8.462, 7.519, 15.206], [9.551, 6.176, 15.198], [5.04, 8.626, 13.599]]}, "structure_after_r2SCAN": {"cell_angstrom": [10.5, 10.5, 29.0], "elements": "O Si O O O O Si O O O Si O O O Si O O Si O Si O Si O O O Si O Si Si O Si Si O O O O Si O O O O O Si O O O O O Si Si Si Si O O O O O O O O Si O O Si Si Si O O Si O Si O Hf O O O Hf Hf Hf O O O Hf Hf O O O Hf Hf O O Hf O O O O Hf O O Hf Hf Hf O O O O O O Hf O Hf O O O O O Hf O Hf Hf O Hf O Hf O O O O O O Hf O Hf O O O O O Hf Hf O O O O O O O O O O Ge Ga O Ga Ga O Ga O Ga O Ga O O Ge O", "tags": "101011110110010110111010100010111101110000100001001010100100000101101100222222211122122112121111122112221122211121212121212121212211221212111211111111111111111111111", "positions_angstrom": [[9.431, 9.634, 16.116], [9.276, 6.598, 8.925], [1.521, 10.401, 10.618], [2.996, 5.014, 5.208], [8.22, 2.654, 10.922], [8.576, 8.408, 11.865], [0.076, 5.038, 12.57], [2.689, 0.281, 13.445], [1.563, 6.036, 6.939], [8.388, 6.391, 10.287], [0.239, 0.779, 10.999], [9.256, 2.443, 7.493], [2.486, 1.594, 8.933], [7.973, 9.935, 13.874], [8.118, 1.306, 7.382], [9.603, 0.698, 9.833], [4.221, 5.222, 12.355], [5.619, 5.34, 8.479], [3.942, 0.836, 11.171], [2.928, 0.397, 9.982], [7.815, 2.286, 13.717], [3.418, 9.474, 7.462], [3.407, 2.8, 12.816], [8.483, 7.932, 8.407], [6.646, 9.608, 15.93], [4.455, 5.193, 5.911], [5.246, 6.572, 5.549], [1.819, 4.564, 6.276], [8.133, 9.19, 15.322], [4.248, 5.209, 7.569], [3.821, 1.246, 12.785], [1.0, 3.7, 10.326], [1.596, 4.662, 13.021], [0.122, 4.956, 10.944], [0.328, 7.123, 8.872], [6.439, 6.671, 12.071], [8.537, 9.947, 12.381], [2.546, 4.069, 10.652], [0.644, 3.569, 8.78], [4.739, 2.2, 7.625], [10.146, 8.079, 6.498], [4.772, 8.794, 6.886], [7.494, 7.512, 11.07], [6.522, 4.073, 7.96], [7.016, 1.912, 6.348], [3.622, 9.763, 9.065], [6.17, 6.789, 8.007], [7.522, 0.243, 11.376], [5.922, 2.996, 6.869], [5.887, 7.631, 6.634], [8.096, 1.207, 10.208], [8.675, 8.676, 6.981], [4.089, 9.991, 15.998], [8.685, 10.321, 7.03], [0.662, 2.339, 11.164], [0.257, 4.085, 6.173], [2.465, 3.141, 6.797], [9.416, 3.919, 12.918], [2.119, 8.528, 7.315], [7.323, 1.287, 8.796], [10.026, 3.853, 7.626], [3.101, 0.407, 6.729], [5.366, 3.873, 5.609], [5.689, 5.269, 11.681], [0.922, 7.451, 7.378], [7.967, 3.214, 12.417], [6.662, 4.138, 12.241], [9.201, 5.213, 8.026], [2.956, 4.205, 12.231], [5.466, 5.254, 10.072], [3.167, 1.871, 7.477], [7.318, 8.254, 6.144], [9.337, 2.618, 21.956], [7.982, 9.622, 23.416], [2.731, 6.118, 23.426], [7.982, 6.118, 23.418], [9.35, 6.117, 21.949], [6.68, 4.366, 23.055], [9.349, 9.619, 21.948], [9.146, 7.772, 18.018], [1.327, 0.712, 17.45], [6.113, 7.821, 17.883], [1.435, 7.868, 23.056], [6.687, 7.869, 23.048], [9.053, 6.1, 19.871], [7.923, 0.882, 21.466], [5.532, 2.62, 23.484], [-0.188, 2.639, 17.903], [7.656, 7.888, 19.387], [2.673, 4.361, 21.475], [6.58, 2.644, 19.77], [1.427, 0.87, 23.063], [1.267, 6.076, 19.092], [3.856, 9.461, 19.466], [3.16, 2.443, 15.618], [3.794, 6.054, 19.793], [5.327, 9.771, 17.81], [0.279, 2.618, 23.486], [5.202, 4.366, 21.671], [5.24, 2.659, 18.346], [2.393, 4.31, 19.36], [4.097, 6.119, 21.954], [-0.046, 4.366, 21.673], [5.542, 6.124, 23.476], [2.033, 8.161, 14.476], [9.079, 2.678, 19.793], [2.686, 7.87, 21.472], [5.201, 0.872, 21.672], [4.085, 2.62, 21.963], [1.294, 2.542, 19.487], [2.38, 0.798, 19.374], [6.552, 6.121, 19.691], [5.543, 9.617, 23.478], [6.596, 9.701, 19.439], [5.212, 7.87, 21.66], [9.234, 0.917, 18.022], [6.68, 0.871, 23.055], [6.326, 4.37, 17.865], [4.097, 9.62, 21.956], [-0.264, 9.601, 17.973], [2.723, 2.621, 23.444], [2.436, 7.909, 19.217], [7.924, 4.359, 21.467], [7.795, 4.396, 19.393], [0.29, 6.122, 23.48], [1.265, 9.643, 19.612], [2.731, 9.621, 23.428], [3.848, 2.745, 19.855], [-0.047, 0.873, 21.672], [2.672, 0.882, 21.477], [5.154, 6.077, 18.242], [3.864, 1.058, 17.973], [1.429, 4.366, 23.062], [7.974, 2.62, 23.435], [3.543, 7.259, 17.516], [-0.036, 7.869, 21.663], [10.104, 2.554, 15.939], [7.937, 7.871, 21.462], [7.774, 0.912, 19.381], [2.028, 7.128, 16.032], [9.06, 9.615, 19.795], [0.289, 9.616, 23.479], [9.288, 4.444, 17.969], [1.304, 8.327, 17.524], [2.867, 5.394, 15.412], [3.839, 4.278, 17.752], [1.416, 3.954, 17.45], [6.354, 8.448, 10.392], [0.097, 6.319, 16.203], [10.104, 6.324, 13.421], [2.734, 3.952, 16.296], [8.879, 3.195, 14.885], [5.21, 1.073, 13.581], [4.993, 8.417, 11.572], [5.403, 10.09, 14.596], [3.224, 8.289, 11.492], [2.923, 8.966, 13.161], [10.005, 0.154, 12.313], [10.103, 6.139, 18.179], [8.285, 4.88, 15.228], [2.823, 0.793, 16.316], [6.375, 1.069, 17.77], [8.15, 7.587, 15.056], [9.266, 6.27, 14.999], [4.897, 8.785, 13.41]]}, "run_times": ["melt and quench of 2 cells with the learned potential PET-MAD, 64 runs (165 atoms): 2,608 to 5,691 s each on 4 vCPUs (AMD EPYC, Intel Xeon).", "r²SCAN relaxation, 128 runs (165 atoms): 103 to 816 s each on 16 vCPUs (AMD EPYC, Intel Xeon).", "HSE06 single point, 4 runs (165 atoms): 396 to 759 s each on 16 vCPUs (AMD EPYC)."]}